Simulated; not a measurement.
{"film": "amorphous Ga–Zn oxide (Ga:Zn = 1:1)", "defect": "one added H", "method": "Plane-wave PAW DFT in VASP 6.6.1, with the potentials In_d, Ga_d_GW, Zn, O and H, at 450 eV, in a periodic amorphous cell of about 72 metal atoms, made self-consistent at the one k-point (¼, ¼, ¼). Each run begins with a rough one in PBEsol, which in a charged cell gives a BRMIX warning, as it starts from neutral atoms. Every run is a single point at a structure that r²SCAN relaxed in our DFT code, in a cell that a learned potential had quenched. A defect's structure is a minimum from a search about one site. It needn't be the lowest there, nor its charge the stable one. The cell has one defect for about 100 O, and a uniform background cancels any charge. Its O are matched to the perfect film's by the least movement, which also names any vacant site, and a distance from the defect is from the nearest of that site and its H. r²SCAN and LAK are meta-GGAs, and HSE06 is a screened hybrid. A quadrupole coupling, as NMR sees it, is C_Q = eQV_zz/h, where V_zz is the largest principal value in size of the electric field gradient at the nucleus, with the atoms at rest and no spin. η is that tensor's asymmetry, from 0 to 1, and near 1 the sign of C_Q means little. Q is 2.85783 for ²H, −25.58 for ¹⁷O, 772 for ¹¹⁵In, 107 for ⁷¹Ga and 122 for ⁶⁷Zn, in mb (Pyykkö, Mol. Phys. 116, 1328, 2018), the last good to 8%. The cores are frozen, so their polarisation is left out. The atoms described are any H, any hydroxyl's O, the nearest metal to any H on metal and, where electrons are trapped, the nearby metal or pair of metals whose spheres gain most s electrons in r²SCAN. Beside an H, those must also match the metals that hold the electrons in our DFT code. If that leaves no O or no metal, the most changed one is added, which is that within 4 Å whose 1s level the defect moves most, up or down. In, Ga and Zn count as bonded to O within 2.65, 2.35 and 2.5 Å, and to H within 2.45, 2.2 and 2.25, and H to O within 1.3.", "film's_making": "The film is modelled by 8 cubic, periodic and stoichiometric cells of 162 atoms, with no surface and no hydrogen of their own. A learned potential cooled each from a melt, at 10 K/ps from 1,900 to 700 K, at no pressure. r²SCAN relaxed the cells to zero pressure, though a cube keeps a shear stress of about 1 GPa, and aged them: it put a vacancy (neutral, and +2) or a proton at each O, or a hydride beside each metal atom, relaxed, undid that and relaxed again, and kept any form that was over 0.04 eV lower with no O–O or metal–metal bond. A wider search can still find lower ones. A sputtered or ALD film isn't made so, and its structure may differ.", "known_errors": "Against PySCF's r²SCAN with all electrons in 11 small molecules, the gradients at In, Ga and Zn were on average 10 to 12% too small with the usual potentials, and 2 to 4% with semicore ones, which free the next s and p shells. With either they were about 4% too small at O, and 3% too large at H. In four cells of amorphous InGaZnO₄, semicore potentials raised In's by 10%, Ga's by 9% and Zn's by 4%. No value here is corrected for that. In five defects' cells with the usual potentials, a cutoff of 600 eV or four k-points moved an element's in r²SCAN by under 1% on average. No larger cell was tried, and no second code has repeated a film.", "lab_check": "Against seven measured couplings of Zn, Ga and O in crystalline oxides and hydroxides, r²SCAN's median miss was 20%, which misses our bar of 15%, LAK's 20% and HSE06's 18%. r²SCAN's were 20 to 26% too small at three Ga, 43% at the one Zn, and up to 17% too large at three O. With semicore potentials, which we tried afterwards, its median miss was 18%. We found none at In or H, or in a film.", "series": "Quadrupole couplings: added H atoms in amorphous Ga–Zn oxide (Ga:Zn = 1:1)", "cell": {"name": "cell 8, site 98", "atoms_with_no_defect": "Ga36 Zn36 O90", "side_Å": 12.65, "film's_density_g/cm³": 5.17}, "charge": "+1", "hydrogen_is": "a hydroxyl", "atoms_within_4_Å_of_the_defect_or_described_below,_by_their_numbers_in_this_cell,_xyz_in_Å": "H 162: 0.00 0.00 0.00; O 98: -0.18 -0.57 0.82; O 111: 0.16 0.93 -1.21; Zn 51: -1.41 0.78 1.60; Ga 9: -1.20 -1.96 -0.16; Zn 41: 1.72 -0.93 1.34; O 129: -2.25 -0.31 -0.70; O 128: 2.31 -0.87 -0.53; Ga 31: 1.92 0.51 -1.67; Ga 1: -1.50 0.70 -2.04; Zn 38: 0.70 2.58 -0.25; O 147: 0.05 2.20 1.68; O 90: -0.43 -2.12 -1.85; O 119: 2.49 2.03 -0.78; O 131: -0.18 -3.27 0.74; O 137: 1.73 0.01 3.08; O 141: -1.97 2.55 -1.72; Ga 6: 1.46 1.83 2.81; O 79: -3.08 1.64 1.29; O 83: -1.49 0.03 3.45; O 109: -2.91 -2.55 0.41", "nuclei": [{"nucleus": "²H of atom 162", "is": "a hydroxyl's H", "neighbours_(and_how_many_O_each_metal_has)": "nearest O at 1.019 and 1.53 Å; its O has Ga at 1.98 Å (5 O), Zn at 1.98 Å (4 O), Zn at 2.00 Å (4 O)", "C_Q_MHz": {"r²SCAN": 0.149, "LAK": 0.144, "HSE06": 0.149}, "η": {"r²SCAN": 0.04, "LAK": 0.05, "HSE06": 0.04}}, {"nucleus": "¹⁷O of atom 98", "is": "a hydroxyl's O", "neighbours_(and_how_many_O_each_metal_has)": "Ga at 1.98 Å (5 O), Zn at 1.98 Å (4 O), Zn at 2.00 Å (4 O); H at 1.019 Å", "from_the_defect_Å": 1.02, "in_the_perfect_film": "Ga at 1.91 Å (5 O), Zn at 1.98 Å (4 O), Zn at 2.00 Å (5 O), Zn at 2.02 Å (4 O)", "moved_from_there_Å": 0.63, "in_the_perfect_film_in_r²SCAN": {"C_Q_MHz": -2.5, "η": 0.72}, "C_Q_MHz": {"r²SCAN": -2.72, "LAK": -3.17, "HSE06": -2.73}, "η": {"r²SCAN": 0.21, "LAK": 0.17, "HSE06": 0.21}}, {"nucleus": "⁶⁷Zn of atom 51", "is": "the most changed metal within 4 Å", "neighbours": "O at 1.91, 1.98, 2.00 and 2.04 Å; nearest metal Ga at 3.11 Å", "from_the_defect_Å": 2.27, "in_the_perfect_film": "O at 1.96, 2.00, 2.08, 2.12 and 2.21 Å; nearest metal Zn at 2.98 Å", "moved_from_there_Å": 0.25, "in_the_perfect_film_in_r²SCAN": {"C_Q_MHz": -23.8, "η": 0.67}, "C_Q_MHz": {"r²SCAN": -22.1, "LAK": -22.4, "HSE06": -22.9}, "η": {"r²SCAN": 0.21, "LAK": 0.22, "HSE06": 0.22}}], "other_atoms_within_4_Å": {"columns": "the atom (and its neighbours), its distance from the defect in Å, C_Q in MHz in the perfect film in r²SCAN, the same here in r²SCAN, LAK and HSE06, and η here in r²SCAN", "rows": ["O 111 (Ga2Zn) 1.53 5.25 3.54 3.32 3.67 0.55", "Ga 9 (5 O) 2.30 7.3 12.3 12.5 13.1 0.04", "Zn 41 (4 O) 2.37 20.9 27.3 27.7 27.5 0.23", "O 129 (Ga2Zn, was Ga2Zn2) 2.38 -2.08 3.57 3.45 3.68 0.78", "O 128 (Ga2Zn) 2.53 5.88 5.94 5.52 6.14 0.25", "Ga 31 (4 O) 2.60 -12.1 -14.9 -15.1 -15.7 0.83", "Ga 1 (5 O) 2.62 20.7 20.6 20.7 21.3 0.48", "Zn 38 (4 O) 2.69 28.5 28.8 29.2 29.5 0.91", "O 147 (GaZn3) 2.77 -3.24 -3.34 -3.24 -3.42 0.13", "O 90 (GaZn2) 2.84 4.34 4.33 3.96 4.53 0.61", "O 119 (Ga2Zn) 3.30 3.77 3.97 3.58 4.17 0.59", "O 131 (Ga2Zn) 3.36 4.37 4.67 4.22 4.90 0.58", "O 137 (GaZn3) 3.54 2.30 2.92 2.80 3.01 0.74", "O 141 (Ga3) 3.65 6.25 6.09 5.74 6.28 0.59", "Ga 6 (4 O) 3.66 8.6 -8.7 -8.8 -9.2 0.60", "O 79 (GaZn2) 3.72 5.25 5.36 5.00 5.55 0.12", "O 83 (GaZn3) 3.76 2.55 2.07 2.09 2.07 0.89", "O 109 (Ga2Zn) 3.89 4.70 4.53 -4.20 4.77 1.00"]}, "run_times": ["r²SCAN ground state, with core levels and field gradients, in VASP, 2 runs (162 to 163 atoms): 374 to 551 s each on 16 vCPUs (AMD EPYC).", "LAK ground state, with core levels and field gradients, in VASP (163 atoms): 620 s on 16 vCPUs (Intel Xeon).", "HSE06 ground state, with core levels and field gradients, in VASP (163 atoms): 2,531 s on 16 vCPUs (Intel Xeon)."]}